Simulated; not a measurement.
{"formula": "Ga3VO7", "space_group": "R3m", "property": "surface energy and band edges", "of": {"face": "(1 1 -2 0)", "terminations": ["half a plane of O, with GaO at 0.18 Å beneath it as cut", "half a plane of O, with GaVO3 at 1.37 Å beneath it as cut"]}, "method": {"name": "r²SCAN on a slab", "program": "dft"}, "notes": ["The cut leaves half of one plane on each side, and a face that ends in a whole plane can have very different values.", "The cut breaks 10.8 Ga–O (1.86 to 2.03 Å) and 1.5 V–O (1.66 Å) bonds per nm², for the two new faces together.", "The slab's two sides differ, so its energy and stress are their means, and any pair of numbers is in the order of the terminations.", "The slab is bare and stoichiometric. A learned potential (PET-OMat) chose its cut.", "The remaining notes are on the crystal's structure and ground state.", "In our tests on thirteen oxides of pentavalent V, the gap in r²SCAN was from 13% narrower than the measured one to 30% wider, and more often wider."], "caution": "Some of these results are doubtful; see the notes after them.", "structure": {"cell": {"a": 8.074, "c": 6.941}, "sites": [["Ga", "9b", 0.1253, 0.8747, 0], ["V", "3a", 0, 0, 0.594], ["O", "3a", 0, 0, 0.8521], ["O", "9b", 0.2031, 0.7969, 0.774], ["O", "9b", 0.2201, 0.7799, 0.1869]], "relaxed_in": "r²SCAN", "starting_structure": "a calculated one, made by putting other elements into a structure from the Materials Project or the Crystallography Open Database and relaxing it with the learned potential PET-OMat", "slab": {"atoms": 110, "thickness_A": 20.2, "surface_cell": {"a": 6.57, "b": 10.36, "gamma": 108.1}}}, "values": {"mean_surface_energy_J_per_m2": null, "ionisation_energy_eV": null, "electron_affinity_eV": null}, "ground_state": {"method": "r²SCAN", "program": "dft", "energy_above_hull_meV_per_atom": 22, "magnetic_order": "none"}, "notes_on_the_results": {"notes": ["As cut, the slab has an electric field inside, from a polar cut or from charge that passes between its sides, and it wasn't relaxed. Another termination of this face needn't have one. Such a field tilts a slab's levels, and makes its energy depend on its thickness. So its figures are unreliable, and none is given as a value."], "on_the_method": {"known_error": "None applies, since it gives no value."}}, "run_times": {"this_property": ["The learned potential PET-OMat, first guess at the structure, which DFT may not use (11 atoms): 11 s on 4 vCPUs (Intel Xeon).", "The learned potential PET-OMat, screening and relaxations of candidate slabs, 5 runs (at most 128 atoms): from 1.9 min (1 face) to 8.2 min (13 faces) on 16 vCPUs (AMD EPYC), summing to 19 min.", "r²SCAN single point, 17 runs: from 30 s (55 atoms, 16 k-points, cell with vacuum) to 10 min (99 atoms, 54 k-points, cell with vacuum) on 16 vCPUs (AMD EPYC), summing to 48 min.", "r²SCAN single point, 8 runs: from 9 s (11 atoms, 96 k-points) to 29 s (33 atoms, 6 k-points, cell with vacuum) on 4 vCPUs, summing to 2.5 min.", "r²SCAN relaxation in a fixed cell (33 atoms, 12 k-points, cell with vacuum, 5 steps): 40 s on 4 vCPUs (Intel Xeon 6975P-C).", "r²SCAN relaxation in a fixed cell (55 atoms, 12 k-points, cell with vacuum, 6 steps): 37 s on 16 vCPUs (AMD EPYC).", "r²SCAN single point with band energies (55 atoms, 16 k-points, bands at 29 k-points, cell with vacuum): 58 s on 16 vCPUs (AMD EPYC).", "r²SCAN single point with band energies, 2 runs (11 atoms, bands at 1 k-point): 7 s (54 k-points) and 8 s (4×4×4 k-mesh) on 4 vCPUs (AMD EPYC).", "HSE06 single point with band energies (11 atoms, 54 k-points, bands at 3 k-points): 17 s on 16 vCPUs (AMD EPYC).", "HSE06 single point (33 atoms, 6 k-points, cell with vacuum): 4.6 min on 16 vCPUs (AMD EPYC).", "Together these used 20 vCPU-hours.", "These runs were for 7 cuts of its faces together."]}}